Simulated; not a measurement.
{"formula": "HfTe2S6", "space_group": "C2/m", "property": "band gap", "method": {"name": "HSE06, without phonons or spin–orbit coupling, but for the values that name the coupling", "program": "dft", "known_error": "In our tests on 150 semiconductors to which it gave 1 to 4 eV, HSE06 missed the measured gap by 0.3 eV on average, and was up to about 1 eV too narrow in ionic ones."}, "notes": ["HSE06's band edges were sought on its k-mesh, at points where the ground state's bands lie at or near their edges, and where its own levels pointed to a narrower gap. So a place that symmetry doesn't fix is usually taken from those bands, and is only rough.", "The change that spin–orbit coupling makes to the gap is from HSE06 made self-consistent with it.", "In our tests on 16 gaps under 4 eV, HSE06 with the coupling was 0.2 eV narrower than measured on average, and it can be 1 eV narrower in an ionic crystal.", "Coordinates of k are in the reciprocal axes of the conventional cell."], "values": {"band_gap_eV": 1.42, "gap_type": "indirect", "valence_top_at": "zone-boundary point k = (0, 0, 0.5)", "conduction_bottom_at": "near k = (0.38, 0, −0.17)", "least_direct_gap_eV": 1.56, "least_direct_gap_at": "zone-boundary point k = (0, 0, 0.5)", "band_gap_with_spin_orbit_eV": 1.32, "least_direct_gap_with_spin_orbit_eV": 1.41}, "structure": {"cell": {"a": 12.118, "b": 3.73, "c": 10.611, "beta": 114.05}, "sites": [["Hf", "2a", 0, 0, 0], ["Te", "4i", 0.3336, 0, 0.6697], ["S", "4i", -0.0057, 0, 0.2369], ["S", "4i", 0.3361, 0, 0.4152], ["S", "4i", 0.3402, 0, 0.9191]], "relaxed_in": "r²SCAN+rVV10", "starting_structure": "a calculated one from the Alexandria database"}, "ground_state": {"method": "r²SCAN+rVV10", "program": "dft", "energy_above_hull_meV_per_atom": 82, "band_gap_eV": 1.1, "band_gap_with_spin_orbit_eV": 1.01, "magnetic_order": "none"}, "run_times": {"this_property": ["HSE06 single point with band energies, 2 runs (9 atoms): 11 s (25 k-points, bands at 2 k-points) and 23 s (100 k-points, bands at 5 k-points) on 16 vCPUs (AMD EPYC).", "HSE06+SOC single point with band energies (9 atoms, 25 k-points, bands at 2 k-points): 59 s on 16 vCPUs (AMD EPYC).", "Together these used 25 vCPU-minutes."]}}